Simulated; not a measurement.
{"formula": "Sr2Pd5Ga3", "space_group": "Ibam", "property": "orbital make-up of the electronic states", "method": {"name": "r²SCAN, with Löwdin's projections of the states", "program": "our DFT code", "known_error": "In our tests on 61 crystals, our DFT code and VASP agreed within 0.05 eV on a centre and 1 point on a share nine times in ten, but another choice of orbitals often changes a share by 10 to 60% of itself, and typically moves a centre by 0.1 eV, or by 0.3 for an early metal's d and 0.7 for a metal's p."}, "notes": ["Our DFT code projects the states on free atoms' orbitals, made orthogonal by Löwdin's method, and our own script averages over energy, so counts and shares are approximate.", "A shell's centre is the mean energy of the middle 80% of its filled states, over all its element's atoms, and its marks are the means around their 10% and 90% points. Its count includes its share of the bonds, so a formally empty shell has one too.", "Energies are from the Fermi level, and states are counted down to −12 eV, or −17 for Ga 4s and Ga 4p. A shell may have gaps between its marks, so its centre is a mean and needn't be a level. Weight in a distant band can pull a mark far out, and the centre too.", "Densities of states are of both spins, and are converged to about 5%, except beside narrow peaks and in dips. Those at the Fermi level are averaged over about 0.1 eV, so beside a steep edge they take in its tail.", "The rest of the states lies in shells that aren't named, such as most elements' outer s, or in no orbital, as between the atoms. Most metals' empty p shells aren't projected on, so their neighbours' counts and shares take in part of that weight.", "The empty d shell of Sr is projected on for the shares, and not for the counts.", "The d shell of Sr is wide enough to take in part of the neighbours' states, so its weight at the Fermi level can be too high."], "structure": {"cell": {"a": 9.982, "b": 13.031, "c": 6.131}, "sites": [["Sr", "8j", 0.2428, 0.3656, 0], ["Pd", "4a", 0, 0, 0.25], ["Pd", "8g", 0, 0.2273, 0.25], ["Pd", "8j", 0.1191, 0.6211, 0], ["Ga", "4b", 0.5, 0, 0.25], ["Ga", "8j", 0.1316, 0.1145, 0]], "relaxed_in": "r²SCAN", "starting_structure": "a calculated one from the Alexandria database"}, "values": {"filled_shells": {"Pd 4d": {"electrons_per_atom": 9.4, "centre_eV": -3.17, "lower_mark_eV": -4.4, "upper_mark_eV": -1.8}, "Ga 4s": {"electrons_per_atom": 1.4, "centre_eV": -6.53, "lower_mark_eV": -8.2, "upper_mark_eV": -1.4}, "Ga 4p": {"electrons_per_atom": 2.2, "centre_eV": -2.91, "lower_mark_eV": -5.0, "upper_mark_eV": -0.5}}, "states_at_the_fermi_level_per_eV_per_atom": 0.4, "mean_states_per_eV_per_atom_in_ranges_from_the_fermi_level": {"−1.5 to 0 eV": 0.39, "−0.3 to 0 eV": 0.34, "0 to 0.3 eV": 0.46, "0 to 1.5 eV": 0.48}, "shares_at_the_fermi_level_percent": {"Ga 4p": 37, "Pd 4d": 27, "Sr 4d": 17, "Ga 4s": 5, "the rest": 15}, "states_at_the_fermi_level_per_eV_per_atom_of_its_element": {"Sr 4d": 0.33, "Pd 4d": 0.21, "Ga 4s": 0.06, "Ga 4p": 0.5}}, "ground_state": {"method": "r²SCAN", "program": "our DFT code", "energy_above_hull_meV_per_atom": 73, "magnetic_order": "none"}, "notes_on_the_results": {"notes": ["Within 1.5 eV of the Fermi level the density of states, per eV and atom and averaged over about 0.1 eV, is highest (0.63) at the lower end of that range. Within 1.5 eV of the Fermi level it is lowest (0.27) at −0.30 eV."]}, "run_times": {"this_property": ["Our DFT code, r²SCAN single point with density of states, 2 runs (20 atoms, 7×7×7 k-mesh, 13×13×13 k-mesh for the density of states): 4.2 to 7.0 min each on 16 vCPUs (Intel Xeon).", "Of these, the runs added for the analysis of the shells (methods run: r²SCAN) used 1.9 vCPU-hours.", "Of these, the runs added for the analysis of the Fermi level (methods run: r²SCAN) used 68 vCPU-minutes.", "A calculation may also rest on runs that weren't added for it."]}}